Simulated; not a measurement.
{"formula": "C15H10MnO7", "space_group": "C2/c", "property": "Bader charges", "method": {"name": "r²SCAN+rVV10, with Bader's analysis of the density", "program": "our DFT code", "known_error": "In our tests on over 100 crystals, our DFT code's and VASP's mean charges of an element differed by 0.01 e in the median, and by about 0.3 e at most, in perchlorates, where our DFT code's match a calculation with all the electrons."}, "notes": ["Sites are numbered by element in the order of the structure's list, and are given only where an element's atoms differ by 0.05 e or more.", "A Bader charge is not an oxidation state: in a salt it's usually smaller, and in an alloy it also counts how the atoms share the space.", "Our own script averages the atoms' charges, and gives any maximum of the density on a bond between two like atoms of a non-metal or metalloid to those atoms.", "The remaining notes are on the crystal's structure and ground state.", "Without a U, the gap in r²SCAN+rVV10 of a compound with moments on an open d shell can be several times too narrow.", "r²SCAN+rVV10 can choose the wrong magnetic order, or give one to a crystal that really has none."], "structure": {"cell": {"a": 26.829, "b": 7.208, "c": 6.717, "beta": 96.64}, "sites": [["Mn", "4c", 0.25, 0.25, 0], ["H", "8f", 0.0491, 0.0572, 0.7514], ["H", "8f", 0.1054, 0.2835, 0.2119], ["H", "8f", 0.1387, 0.1335, 0.7361], ["H", "8f", 0.2048, 0.1032, 0.5702], ["H", "8f", 0.2351, 0.0913, 0.3893], ["C", "4e", 0, 0.3453, 0.25], ["C", "8f", 0.0272, 0.345, 0.7439], ["C", "8f", 0.0436, 0.47, 0.2364], ["C", "8f", 0.0611, 0.2002, 0.7432], ["C", "8f", 0.093, 0.426, 0.2209], ["C", "8f", 0.1113, 0.2441, 0.7319], ["C", "8f", 0.1273, 0.4279, 0.7169], ["C", "8f", 0.1806, 0.4686, 0.6944], ["O", "4e", 0, 0.1766, 0.25], ["O", "8f", 0.1928, 0.3683, 0.1559], ["O", "8f", 0.2119, 0.0194, 0.4634], ["O", "8f", 0.2122, 0.3336, 0.7139]], "relaxed_in": "r²SCAN+rVV10", "starting_structure": "a measured one from the Crystallography Open Database"}, "values": {"mean_charges_e": {"Mn": 1.62, "H": 0.32, "C": 0.27, "O": -1.27}, "charges_of_unlike_sites_e": {"H1": 0.13, "H2": 0.1, "H3": 0.09, "H4": 0.62, "H5": 0.63, "C1": 1.04, "C2": -0.04, "C3": -0.05, "C4": -0.01, "C5": -0.01, "C6": -0.03, "C7": -0.01, "C8": 1.67, "O1": -1.19, "O2": -1.28, "O3": -1.26, "O4": -1.3}, "mean_basin_volumes_Å3": {"Mn": 9.8, "H": 4.6, "C": 9.4, "O": 16.4}}, "ground_state": {"method": "r²SCAN+rVV10", "program": "our DFT code", "energy_above_hull_meV_per_atom": 168, "magnetic_order": "antiferromagnetic"}, "notes_on_the_results": {"notes": ["The basins leave out 3% of the cell, where the density is under 0.001 electrons per bohr³."]}, "run_times": {"this_property": ["Our DFT code, r²SCAN+rVV10 single point with Bader charges (66 atoms, 75 k-points, spin-polarised): 3.2 min on 16 vCPUs (AMD EPYC)."]}}